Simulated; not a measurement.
{"formula": "CsPaOS2", "space_group": "P2_1/m", "property": "phonon spectrum", "method": {"name": "harmonic phonons by finite displacements in r²SCAN+rVV10", "program": "The DFT code for the forces and phonopy 4.13 for the interpolation, with our own scripts for the force constants and sums", "known_error": "In our tests of r²SCAN on insulators without moments, the highest optical frequency at Γ, without any longitudinal shift, was typically 1.3% from the measured one (91 crystals) and the entropy at 298 K 1.2% (62), with nine in ten within about 6 and 4%, but one soft polar mode was 30% too low."}, "notes": ["The force constants are from frozen waves at 8 distinct wavevectors, on a superlattice that is at least 8 Å across.", "The LO–TO splitting is from Born charges and ε∞ found by perturbation theory with r²SCAN.", "The optical frequencies at Γ are without the shift of the longitudinal modes.", "The sums over the modes are given whether or not the crystal survives to each temperature, and leave out anharmonicity and thermal expansion.", "An instability between the calculated wavevectors could be missed, as could a weak one to a uniform strain.", "The Debye temperature is that of a Debye spectrum with the same mean frequency, and can lie far from the usual one, which rests on the sound waves.", "The dispersion's lines are in the reciprocal axes of the conventional cell, and run from Γ up to the wave that doubles the primitive cell. A point with * is interpolated, which is least sure for the lowest branches, and can make a real mode imaginary. At ζ = 0 the longitudinal modes have their shift for that direction. On a superlattice under 10 Å across, a low mode with * can be off by half or more, as one was in our test of HfVGe.", "Wavevectors q are in the reciprocal axes of the conventional cell.", "The vibrations are calculated without spin–orbit coupling, which can shift them with such heavy atoms.", "The remaining notes are on the crystal's structure and ground state.", "Few compounds of Pa have been made, so a missing competing phase is likelier than usual.", "The gap in r²SCAN+rVV10 is typically 20 to 30% too narrow, by our tests.", "With spin–orbit coupling a gap in r²SCAN+rVV10 is usually too narrow, so it needn't be nearer the real one than the gap without."], "caution": "Some of these results are doubtful; see the notes after them.", "structure": {"cell": {"a": 8.063, "b": 4.16, "c": 9.122, "beta": 105.74}, "sites": [["Cs", "2e", 0.1927, 0.25, 0.3105], ["Pa", "2e", 0.3171, 0.25, 0.8266], ["O", "2e", 0.0771, 0.25, 0.7745], ["S", "2e", 0.6538, 0.25, 0.3521], ["S", "2e", 0.6679, 0.25, 0.9629]], "relaxed_in": "r²SCAN+rVV10", "starting_structure": "a calculated one from the Alexandria database"}, "values": {"has_imaginary_modes": null, "highest_frequency_cm-1": 839, "optical_frequencies_at_gamma_cm-1": [21, 48, 51, 60, 62, 68, 68, 81, 101, 104, 118, 172, 176, 194, 194, 211, 213, 220, 230, 233, 236, 250, 251, 278, 292, 787, 789], "highest_longitudinal_frequency_at_gamma_cm-1": 837, "frequencies_at_zone_boundary_cm-1": {"q = (0, 0, 1/2)": [11, 24, 26, 38, 45, 56, 58, 59, 63, 71, 80, 100, 103, 119, 171, 181, 194, 195, 211, 213, 220, 231, 232, 233, 250, 283, 288, 297, 785, 796], "q = (1/2, 0, 0)": [12, 34, 37, 38, 42, 47, 53, 56, 70, 72, 72, 103, 106, 119, 170, 186, 194, 194, 212, 213, 219, 231, 233, 239, 246, 255, 282, 298, 790, 838], "q = (1/2, 0, 1/2)": [22, 27, 32, 41, 48, 52, 57, 59, 69, 71, 75, 99, 101, 117, 173, 177, 194, 194, 213, 213, 219, 231, 233, 237, 252, 270, 272, 298, 796, 804], "q = (1/2, 1/2, 0)": [41, 41, 51, 51, 53, 53, 68, 68, 95, 95, 112, 112, 135, 135, 149, 149, 199, 199, 210, 210, 223, 223, 250, 250, 258, 258, 303, 303, 767, 767], "q = (1/2, 1/2, 1/2)": [42, 42, 52, 52, 54, 54, 66, 66, 97, 97, 113, 113, 134, 134, 148, 148, 198, 198, 211, 211, 222, 222, 252, 252, 258, 258, 302, 302, 767, 767], "q = (0, 1/2, 0)": [51, 51, 56, 56, 58, 58, 68, 68, 92, 92, 109, 109, 133, 133, 148, 148, 197, 197, 212, 212, 222, 222, 248, 248, 262, 262, 303, 303, 766, 766], "q = (0, 1/2, 1/2)": [52, 52, 56, 56, 58, 58, 70, 70, 92, 92, 108, 108, 133, 133, 148, 148, 198, 198, 212, 212, 224, 224, 248, 248, 262, 262, 302, 302, 766, 766]}, "dispersion_cm-1": {"(ζ, 0, 0)": {"ζ = 0": [0, 0, 0, 21, 48, 51, 60, 62, 68, 68, 95, 101, 105, 118, 176, 176, 194, 195, 211, 213, 220, 230, 233, 240, 250, 254, 278, 299, 789, 839], "ζ = 1/4*": [8, 20, 25, 34, 48, 49, 53, 56, 68, 71, 87, 102, 105, 119, 171, 182, 194, 194, 211, 213, 220, 231, 233, 239, 248, 255, 280, 299, 789, 839], "ζ = 1/2": [12, 34, 37, 38, 42, 47, 53, 56, 70, 72, 72, 103, 106, 119, 170, 186, 194, 194, 212, 213, 219, 231, 233, 239, 246, 255, 282, 298, 790, 838]}, "(0, ζ, 0)": {"ζ = 0": [0, 0, 0, 21, 48, 51, 60, 62, 68, 68, 81, 101, 104, 118, 172, 176, 194, 211, 211, 219, 220, 233, 236, 250, 251, 278, 292, 331, 787, 789], "ζ = 1/4*": [34, 42, 42, 50, 56, 60, 62, 68, 78, 94, 104, 106, 114, 116, 157, 160, 194, 200, 218, 224, 228, 232, 243, 250, 257, 263, 288, 324, 775, 776], "ζ = 1/2": [51, 51, 56, 56, 58, 58, 68, 68, 92, 92, 109, 109, 133, 133, 148, 148, 197, 197, 212, 212, 222, 222, 248, 248, 262, 262, 303, 303, 766, 766]}, "(0, 0, ζ)": {"ζ = 0": [0, 0, 0, 21, 48, 51, 62, 68, 68, 68, 82, 101, 104, 118, 176, 177, 194, 195, 211, 213, 220, 230, 233, 237, 250, 278, 290, 299, 789, 792], "ζ = 1/4*": [7, 17, 20, 27, 49, 52, 59, 64, 66, 70, 80, 101, 103, 119, 172, 180, 194, 195, 211, 213, 220, 231, 232, 235, 250, 280, 289, 298, 786, 794], "ζ = 1/2": [11, 24, 26, 38, 45, 56, 58, 59, 63, 71, 80, 100, 103, 119, 171, 181, 194, 195, 211, 213, 220, 231, 232, 233, 250, 283, 288, 297, 785, 796]}}, "density_of_states": {"bin_width_cm-1": 50, "percent_of_modes": [11, 24, 13, 9, 22, 11, 3, 0, 0, 0, 0, 0, 0, 0, 0, 6, 1]}, "mean_frequency_cm-1": 192, "mean_frequency_by_element_cm-1": {"Cs": 62, "Pa": 116, "O": 364, "S": 210}, "debye_temperature_of_the_mean_frequency_K": 369, "widest_gap_cm-1": 434, "branch_groups": [{"branches": 14, "range_cm-1": [0, 135], "kinetic_energy_percent": {"Cs": 42, "Pa": 35, "S": 17}}, {"branches": 14, "range_cm-1": [148, 331], "kinetic_energy_percent": {"S": 69, "O": 24}}, {"branches": 2, "range_cm-1": [765, 839], "kinetic_energy_percent": {"O": 93}}], "zero_point_energy_meV_per_atom": 35.8, "vibrational_free_energy_meV_per_atom": {"50 K": 35, "100 K": 29, "200 K": 6, "298 K": -27, "600 K": -170, "1000 K": -418}, "vibrational_entropy_J_per_K_mol_atoms": {"50 K": 6.6, "100 K": 15.1, "200 K": 28.0, "298 K": 36.7, "600 K": 53.1, "1000 K": 65.6}, "isochoric_heat_capacity_J_per_K_mol_atoms": {"50 K": 9.1, "100 K": 15.7, "200 K": 20.8, "298 K": 22.6, "600 K": 24.2, "1000 K": 24.7}, "isochoric_specific_heat_at_298_K_J_per_g_K": 0.254, "mean_on_site_force_constant_N_per_m": {"Cs": 34, "Pa": 376, "O": 201, "S": 93}, "rms_displacement_along_one_axis_at_298_K_Å": null, "rms_displacement_along_one_axis_at_0_K_Å": null, "rms_displacement_by_axis_at_298_K_Å": null}, "ground_state": {"method": "r²SCAN+rVV10", "program": "dft", "energy_above_hull_meV_per_atom": 39, "magnetic_order": "none"}, "notes_on_the_results": {"notes": ["The zone's boundary is listed only where a wave doubles the cell. The softest mode there has 54% of its kinetic energy on Pa, 27% on Cs and 15% on S, and moves the atoms mostly along a.", "A mode at Γ or on the zone's boundary is too soft, beside the calculation's noise, to be sure of its frequency or that it's real, so the displacements are unsettled and may be far off, and the sums at 50 to 200 K are less sure than the rest."]}, "run_times": {"this_property": ["r²SCAN+rVV10 single point, 21 runs (10 atoms, 64 k-points): 21 to 33 s each on 4 vCPUs (Intel Xeon), summing to 10 min.", "r²SCAN+rVV10 single point, 62 runs (20 atoms, 32 k-points): 10 to 42 s each on 16 vCPUs, summing to 22 min.", "r²SCAN DFPT permittivity and Born charges with their ground state (10 atoms, 48 k-points, 64-point k-mesh for the field's response in a reduced basis, 504-point k-mesh for the sum of the electric susceptibility): 1.8 min on 16 vCPUs (AMD EPYC).", "phonopy, phonon spectrum and thermal properties from given force constants (10 atoms): 3 s on 4 vCPUs (AMD EPYC).", "phonopy, phonon density of states from given force constants (10 atoms): 1 s on 4 vCPUs (AMD EPYC).", "phonopy, phonon dispersion from given force constants (10 atoms): 2 s on 4 vCPUs (AMD EPYC).", "Together these used 7.1 vCPU-hours."]}}